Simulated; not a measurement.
{"formula": "Li2BaV2O7", "space_group": "R32", "property": "band gap", "method": {"name": "HSE06, without phonons or spin–orbit coupling, but for the values that name the coupling", "program": "dft"}, "notes": ["HSE06's band edges were sought on its k-mesh, at points where the ground state's bands lie at or near their edges, and where its own levels pointed to a narrower gap. So a place that symmetry doesn't fix is usually taken from those bands, and is only rough.", "Coordinates of k are in the reciprocal axes of the conventional cell."], "structure": {"cell": {"a": 5.535, "c": 23.909}, "sites": [["Li", "6c", 0, 0, 0.2526], ["Ba", "3a", 0, 0, 0], ["V", "6c", 0, 0, 0.4256], ["O", "3b", 0, 0, 0.5], ["O", "18f", 0.0276, 0.4046, 0.0682]], "relaxed_in": "r²SCAN", "starting_structure": "a calculated one from the Alexandria database"}, "values": {"band_gap_eV": 5.11, "gap_type": "indirect, but nearly direct", "valence_top_at": "near k = (0.14, 0, 0.25)", "conduction_bottom_at": "Γ", "least_direct_gap_eV": 5.13, "least_direct_gap_at": "near k = (0.04, 0, 0.17)", "band_gap_with_spin_orbit_eV": 5.1}, "ground_state": {"method": "r²SCAN", "program": "dft", "energy_above_hull_meV_per_atom": 54, "band_gap_eV": 3.91, "magnetic_order": "none"}, "notes_on_the_results": {"notes": ["At their nearest, the two edges' k-points lie 0.20 Å⁻¹ apart.", "The gap with spin–orbit coupling is HSE06's, less the 0.01 eV that the coupling takes from the gap in r²SCAN on this structure."], "on_the_method": {"known_error": "In our tests on 35 oxides of early transition metals to which it gave over 4 eV, HSE06's gap was always wider than the measured one, mostly an edge of absorption, by 1.0 eV on average."}}, "run_times": {"this_property": ["HSE06 single point with band energies (12 atoms, 36 k-points, bands at 4 k-points): 31 s on 16 vCPUs (Intel Xeon).", "r²SCAN+SOC single point with band energies (12 atoms, 49 k-points, with a search for the band edges over many further k-points): 28 s on 16 vCPUs (Intel Xeon).", "Together these used 16 vCPU-minutes.", "Of these, the runs added for a study of the band edges with spin–orbit coupling (methods run: r²SCAN+SOC) used 7.5 vCPU-minutes.", "A calculation may also rest on runs that weren't added for it."]}}